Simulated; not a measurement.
{"formula": "ZrFeAl", "space_group": "Imma", "property": "relaxed structure and formation energy", "method": {"name": "r²SCAN", "program": "dft", "known_error": "On magnetic metals in our tests, it missed measured formation enthalpies by 0.08 eV per atom and volumes by 2% on average. Its competing phases and elements may have used any of our builds. Put on one zero, their energies agreed within 0.13 meV per atom in nine of ten, but about one magnetic run in fifty ended in another state."}, "notes": ["A learned potential took the relaxation's first steps, and DFT finished it. No distortion of lower symmetry was looked for, except any that an order of spins or orbitals brings, so the crystal may be unstable against one.", "The hull is built from a list of measured and predicted phases of these elements, in the same method. Most of those were relaxed by a learned potential and then loosely by DFT, which in a few left the potential's cell as it was.", "In our tests the cohesive energies of 22 transition metals missed by 0.4 eV per atom on average, and a compound carries its elements' errors in proportion.", "The states at the Fermi level are averaged over about 0.1 eV.", "The formation energy is relative to ω-Zr (lower in r²SCAN than its usual form), ferromagnetic bcc Fe and fcc Al.", "r²SCAN puts the magnetic metals Cr, Fe and Co too low in energy beside many of their compounds, so one that has been made can seem unstable, most of all where that element is among its competing phases. In our tests, the formation energies of CoSb, Co₂P, Zr₂Co, HfCo₂, FeGe, FeSi and Cr₃Si lay about 0.1 to 0.2 eV per atom above measured ones, but those of Pt's alloys with Cr or Fe (CrPt₃, FePt, FePt₃ and Fe₃Pt) lay about as far below.", "r²SCAN can give a metal moments that are too large, or that the real one lacks, and can choose the wrong order."], "structure": {"cell": {"a": 5.134, "b": 5.242, "c": 7.215}, "sites": [["Zr", "4e", 0, 0.25, 0.6203], ["Fe", "4c", 0.25, 0.25, 0.25], ["Al", "4a", 0, 0, 0]], "relaxed_in": "r²SCAN", "before_relaxation": {"source": "a calculated one from the Alexandria database", "space_group": "Imma", "cell": {"a": 5.132, "b": 5.258, "c": 7.064}, "sites": [["Zr", "4e", 0, 0.25, 0.6157], ["Fe", "4c", 0.25, 0.25, 0.25], ["Al", "4a", 0, 0, 0]]}}, "values": {"formation_energy_eV_per_atom": -0.403, "energy_above_hull_meV_per_atom": 6, "cohesive_energy_eV_per_atom": 5.05, "band_gap_eV": 0.0, "states_at_fermi_level_per_eV_per_atom": 0.55, "unenhanced_sommerfeld_coefficient_mJ_per_K2_per_mol_of_atoms": 1.29, "density_g_per_cm3": 5.95, "volume_Å3_per_atom": 16.18, "magnetic_order": "ferrimagnetic", "kind_of_order_is_decided_in_this_method": true, "net_moment_μB_per_formula_unit": 1.4, "dimensions_of_bonding": 3, "is_polar": false, "nearest_neighbours_Å": {"Fe–Al": 2.57, "Fe–Fe": 2.57, "Zr–Fe": 2.96}, "neighbours": {"Zr": "6 Fe (2 at 2.96 and 4 at 3.06 Å), 6 Al (4 at 3.01 and 2 at 3.04 Å) and 4 Zr (2 at 3.14 and 2 at 3.18 Å)", "Fe": "2 Fe at 2.57 Å, 4 Al at 2.57 Å and 6 Zr (2 at 2.96 and 4 at 3.06 Å) [icosahedron]", "Al": "4 Fe at 2.57 Å, 2 Al at 2.62 Å and 6 Zr (4 at 3.01 and 2 at 3.04 Å) [icosahedron]"}, "lowest_mixture_of_other_formulas": [{"formula": "Zr2FeAl3", "space_group": "P6_3/mmc", "share_of_atoms": 0.5, "formation_energy_eV_per_atom": -0.508, "structure_is_from": "Alexandria"}, {"formula": "Zr2Fe3Al", "space_group": "P6_3/mmc", "share_of_atoms": 0.5, "formation_energy_eV_per_atom": -0.31, "structure_is_from": "the Materials Project"}], "energy_above_that_mixture_meV_per_atom": 6}, "notes_on_the_results": {"notes": ["Another structure of this formula, one from the Materials Project in space group Amm2, lies 3 meV per atom above the crystal, which counts as a tie, and has nearly the same volume."]}, "run_times": {"relaxation_and_ground_state": ["The learned potential PET-OMat, first guess at the structure, which DFT may not use (6 atoms): 9 s on 4 vCPUs (AMD EPYC).", "r²SCAN single point, 2 runs (6 atoms, spin-polarised): 13 s (5×5×5 k-mesh) and 30 s (8×8×8 k-mesh, light settings) on 4 vCPUs (AMD EPYC).", "r²SCAN relaxation, 4 runs (spin-polarised): from 12 s (6 atoms, 432 k-points, 6 steps) to 53 s (24 atoms, 120 k-points, 4 steps) on 16 vCPUs (AMD EPYC), summing to 1.7 min.", "r²SCAN single point, 3 runs (6 atoms, 8×8×8 k-mesh, light settings): from 8 s to 17 s (spin-polarised) on 4 vCPUs (AMD EPYC), summing to 37 s.", "r²SCAN single point, 12 runs (spin-polarised): from 9 s (12 atoms, 256 k-points, light settings) to 39 s (24 atoms, 256 k-points) on 16 vCPUs (AMD EPYC), summing to 3.2 min.", "r²SCAN single point with band energies (6 atoms, 1,024 k-points, bands at 371 k-points, spin-polarised): 17 s on 16 vCPUs (AMD EPYC).", "Together these used 89 vCPU-minutes."]}}